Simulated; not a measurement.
{"formula": "ZnS", "space_group": "P3m1", "property": "orbital make-up of the electronic states", "method": {"name": "r²SCAN, with Löwdin's projections of the states", "program": "our DFT code", "known_error": "In our tests on 61 crystals, our DFT code and VASP agreed within 0.05 eV on a centre and 1 point on a share nine times in ten, but another choice of orbitals often changes a share by 10 to 60% of itself, and typically moves a centre by 0.1 eV, or by 0.3 for an early metal's d and 0.7 for a metal's p."}, "notes": ["Our DFT code projects the states on free atoms' orbitals, made orthogonal by Löwdin's method, and our own script averages over energy, so counts and shares are approximate.", "A shell's centre is the mean energy of the middle 80% of its filled states, over all its element's atoms, and its marks are the means around their 10% and 90% points. Its count includes its share of the bonds, so a formally empty shell has one too.", "In our tests against measurement (in arXiv:1505.05245 and arXiv:2007.11150), r²SCAN put the d states of Zn and Cd 1.6 to 3.2 eV too high.", "Energies are from the valence-band top, and states are counted down to −17 eV. A shell may have gaps between its marks, so its centre is a mean and needn't be a level. Weight in a distant band can pull a mark far out, and the centre too.", "The shares of the highest filled and the lowest empty state are means over any states that are degenerate with them. Those within 0.3 eV can differ, since a flatter band nearby can outweigh that state.", "The remaining notes are on the crystal's structure and ground state.", "The gap in r²SCAN is typically 20 to 30% too narrow, by our tests."], "caution": "Some of these results are doubtful; see the notes after them.", "values": {"filled_shells": {"Zn 3d": {"electrons_per_atom": 10.0, "centre_eV": -6.13, "lower_mark_eV": -6.5, "upper_mark_eV": -5.2}, "S 3p": {"electrons_per_atom": 5.2, "centre_eV": -2.63, "lower_mark_eV": -5.8, "upper_mark_eV": -0.8}}, "shares_within_0.3_eV_of_the_valence_band_top_percent": {"S 3p": 88, "Zn 3d": 10, "the rest": 2}, "shares_within_0.3_eV_of_the_conduction_band_bottom_percent": {"S 3p": 5, "the rest": 95}, "shares_of_the_highest_filled_state_percent": {"S 3p": 89, "Zn 3d": 10, "the rest": 1}, "shares_of_the_lowest_empty_state_percent": {"the rest": 100}}, "structure": {"cell": {"a": 3.81, "c": 62.288}, "sites": [["Zn", "1a", 0, 0, 0], ["Zn", "1a", 0, 0, 0.1001], ["Zn", "1a", 0, 0, 0.2001], ["Zn", "1a", 0, 0, 0.3501], ["Zn", "1a", 0, 0, 0.5001], ["Zn", "1a", 0, 0, 0.6501], ["Zn", "1a", 0, 0, 0.8], ["Zn", "1b", "1/3", "2/3", 0.1501], ["Zn", "1b", "1/3", "2/3", 0.3], ["Zn", "1b", "1/3", "2/3", 0.4001], ["Zn", "1b", "1/3", "2/3", 0.6], ["Zn", "1b", "1/3", "2/3", 0.7001], ["Zn", "1b", "1/3", "2/3", 0.85], ["Zn", "1b", "1/3", "2/3", 0.9501], ["Zn", "1c", "2/3", "1/3", 0.05], ["Zn", "1c", "2/3", "1/3", 0.2501], ["Zn", "1c", "2/3", "1/3", 0.45], ["Zn", "1c", "2/3", "1/3", 0.5501], ["Zn", "1c", "2/3", "1/3", 0.7501], ["Zn", "1c", "2/3", "1/3", 0.9], ["S", "1a", 0, 0, 0.0626], ["S", "1a", 0, 0, 0.1627], ["S", "1a", 0, 0, 0.3125], ["S", "1a", 0, 0, 0.4625], ["S", "1a", 0, 0, 0.6126], ["S", "1a", 0, 0, 0.7626], ["S", "1a", 0, 0, 0.9625], ["S", "1b", "1/3", "2/3", 0.1126], ["S", "1b", "1/3", "2/3", 0.2626], ["S", "1b", "1/3", "2/3", 0.3626], ["S", "1b", "1/3", "2/3", 0.5626], ["S", "1b", "1/3", "2/3", 0.6627], ["S", "1b", "1/3", "2/3", 0.8125], ["S", "1b", "1/3", "2/3", 0.9126], ["S", "1c", "2/3", "1/3", 0.0125], ["S", "1c", "2/3", "1/3", 0.2126], ["S", "1c", "2/3", "1/3", 0.4126], ["S", "1c", "2/3", "1/3", 0.5126], ["S", "1c", "2/3", "1/3", 0.7126], ["S", "1c", "2/3", "1/3", 0.8625]], "relaxed_in": "r²SCAN", "starting_structure": "a measured one from the Crystallography Open Database"}, "ground_state": {"method": "r²SCAN", "program": "our DFT code", "energy_above_hull_meV_per_atom": 0, "magnetic_order": "none"}, "notes_on_the_results": {"notes": ["The rest of the states lies in shells that aren't named, such as most elements' outer s, or in no orbital, as between the atoms. At the conduction-band bottom it is so large that the named shells are a poor description. Most metals' empty p shells aren't projected on, so their neighbours' counts and shares take in part of that weight."]}, "run_times": {"this_property": ["Our DFT code, r²SCAN single point with density of states (40 atoms, 192 k-points, 867-point k-mesh for the density of states): 7.1 min on 16 vCPUs (Intel Xeon)."]}}